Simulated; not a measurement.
{"formula": "Cu2NiO4", "space_group": "C2/c", "property": "dielectric response", "method": {"name": "r²SCAN+U (U = 2.4 eV on Ni) finite displacements for the vibrations and the Born charges, by forces and Berry phases, and HSE06 perturbation theory for the electronic permittivity, at 0 K, in its magnetic order and averaged over that order's domains", "program": "dft", "known_error": "In our tests of this method on magnetic insulators in which HSE06 gave a value, most of them with a U, the electronic permittivity was typically 5% from the measured one (12 crystals, whose mean errors reached 10%), and the static one typically 7% (15, many measured at room temperature, whose mean errors reached 21%)."}, "notes": ["Perturbation theory here doesn't take r²SCAN with spin, so the electronic permittivity is HSE06's, on the same structure.", "The indices and the reflectance, at normal incidence, hold well below the gap and above the vibrations, and the polarisability is by Clausius and Mossotti's relation. A single permittivity is a mean over directions, and the single index and the reflectance follow from the mean electronic permittivity. The principal indices are listed lowest first, and the birefringence is their spread.", "Tensors have x along a and y in the plane of a and b, and a Born tensor is that of the atom at its site's listed position, with a row for each direction of the field. An element's sites are numbered in the structure's order.", "The listed frequencies are harmonic, at Γ and transverse, with each degenerate set given once. Stability away from Γ wasn't calculated.", "The remaining notes are on the crystal's structure and ground state.", "r²SCAN binds monovalent Cu in oxides too weakly against divalent Cu and the metal, by about 0.1 eV for each Cu atom in our test against measurement. So it makes Cu₂O unstable against CuO and Cu, though the real one is stable.", "In our tests on oxides of divalent Mn or Ni, the gap in r²SCAN with a U was mostly too narrow, by up to 1.8 eV.", "r²SCAN+U can choose the wrong magnetic order, or give one to a crystal that really has none."], "caution": "Some of these results are doubtful; see the notes after them.", "structure": {"cell": {"a": 7.344, "b": 9.602, "c": 5.285, "beta": 133.24}, "sites": [["Cu", "4a", 0, 0, 0], ["Cu", "4c", 0.25, 0.25, 0], ["Ni", "4e", 0, 0.4186, 0.25], ["O", "8f", 0.1776, 0.1617, 0.6366], ["O", "8f", 0.2001, 0.4166, 0.7782]], "relaxed_in": "r²SCAN+U (U = 2.4 eV on Ni)", "starting_structure": "a calculated one from the Materials Project"}, "values": {"static_permittivity": 13.0, "electronic_permittivity": 8.63, "ionic_permittivity": 4.38, "refractive_index": 2.94, "principal_refractive_indices": [2.663, 2.777, 3.33], "birefringence": 0.667, "reflectance_below_the_gap": 0.242, "electronic_polarisability_Å3_per_formula_unit": 11.6, "static_permittivity_tensor": [[15.1, 0, 1.3], [0, 13.7, 0], [1.3, 0, 10.2]], "electronic_permittivity_tensor": [[7.13, 0, 0.15], [0, 11.1, 0], [0.15, 0, 7.67]], "born_charges_e": [{"site": "Cu1", "mean": 1.45, "tensor": [[1.8, 0.04, 0.95], [0.51, 1.5, 0.58], [0.79, -0.2, 1.07]]}, {"site": "Cu2", "mean": 1.62, "tensor": [[0.99, 0.27, -0.64], [-0.37, 2.25, 0.36], [-0.66, 0.08, 1.63]]}, {"site": "Ni", "mean": 2.41, "tensor": [[3.26, 0, 0.16], [0, 1.77, 0], [0.28, 0, 2.2]]}, {"site": "O1", "mean": -1.44, "tensor": [[-1.36, 0.12, 0], [0.33, -1.51, -0.86], [0.06, -0.95, -1.45]]}, {"site": "O2", "mean": -1.3, "tensor": [[-1.67, -0.55, -0.23], [-0.58, -1.25, 0.1], [-0.27, 0.03, -1.0]]}], "infrared_active_frequencies_cm-1": [145, 155, 178, 183, 192, 207, 215, 224, 232, 270, 294, 366, 368, 397, 431, 458, 559, 564, 575, 586, 650, 674, 679, 695], "permittivity_that_each_adds": [1.82, 0.05, 0.34, 0.05, 0.0, 0.18, 0.29, 0.01, 0.0, 0.07, 0.24, 0.11, 0.02, 0.04, 0.14, 0.01, 0.04, 0.11, 0.11, 0.03, 0.2, 0.29, 0.2, 0.05], "other_optical_frequencies_cm-1": [155, 164, 221, 261, 285, 339, 355, 467, 473, 509, 524, 568, 582, 616, 663], "highest_polar_longitudinal_frequency_cm-1": 711}, "ground_state": {"method": "r²SCAN+U", "program": "dft", "energy_above_hull_meV_per_atom": 75, "magnetic_order": "antiferromagnetic"}, "notes_on_the_results": {"notes": ["Of the 4.38 that the ions add to the mean permittivity, 1.82 comes from the vibration at 145 cm⁻¹ (kinetic energy 66% Ni and 28% Cu). The polar vibrations' mean frequency, weighted by what each adds and taken over inverse squares, is 191 cm⁻¹.", "The lowest optical vibration's kinetic energy is 66% Ni and 28% Cu, and the highest one's 84% O and 16% Cu.", "Where the gap without exact exchange is narrow or closed, as it is here, HSE06's electronic permittivity can be far off.", "The structure's symmetry forbids piezoelectricity.", "For comparison, the crystal was relaxed again and calculated wholly in PBEsol, with a U of 6.2 eV on Ni. Its volume there is 0.1% smaller. Its gap on the k-mesh is then 0.47 eV. That gives a mean electronic permittivity of 14.30 and a static one of 18.6, with the lowest vibration at 142 cm⁻¹. That relaxation, and any run in PBEsol with phonons or Berry phases, count in this record's times, but not in its values."]}, "run_times": {"this_property": ["r²SCAN+U finite-difference Γ-point phonons with their ground state (28 atoms, 168 k-points, spin-polarised): 1.8 h on 16 vCPUs (AMD EPYC).", "r²SCAN+U single point with Berry-phase polarisation, 43 runs (28 atoms, 168 k-points, spin-polarised): 71 s to 3.0 min each on 16 vCPUs (AMD EPYC), summing to 1.7 h.", "HSE06 single point (28 atoms, 32 k-points, spin-polarised): 1.9 min on 16 vCPUs (AMD EPYC).", "HSE06 DFPT permittivity and Born charges with their ground state (28 atoms, 32 k-points, further k-points of its own for the field's response, spin-polarised): 24 min on 32 vCPUs (AMD EPYC).", "PBEsol+U single point (28 atoms, 48 k-points, spin-polarised): 22 s on 16 vCPUs (AMD EPYC).", "PBEsol+U search for the lowest filling of the orbitals (28 atoms, 12 k-points, spin-polarised, light settings): 2.2 min on 4 vCPUs (AMD EPYC).", "PBEsol+U single point, 3 runs (28 atoms, spin-polarised): from 19 s (48 k-points) to 46 s (192 k-points) on 16 vCPUs (AMD EPYC), summing to 1.8 min.", "PBEsol+U relaxation (28 atoms, 80 k-points, spin-polarised, 5 steps): 35 s on 16 vCPUs (AMD EPYC).", "PBEsol+U single point with band energies, 2 runs (28 atoms, 168 k-points, spin-polarised): 32 s (bands at 37 k-points) and 90 s (bands at 275 k-points) on 16 vCPUs (AMD EPYC).", "PBEsol+U DFPT Γ-point phonons, permittivity and Born charges with their ground state (28 atoms, 168 k-points, further k-points of its own for the field's response, spin-polarised): 29 min on 16 vCPUs (AMD EPYC).", "Together these used 78 vCPU-hours."]}}